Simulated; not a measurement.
{"film": "amorphous InGaZnO₄ of low density (5.53 g/cm³)", "defect": "one added H", "series": "Added H atoms in amorphous InGaZnO₄ of low density (5.53 g/cm³), from site to site", "method": "Plane-wave PAW DFT in our DFT code, at the one k-point (¼, ¼, ¼) and at the film's own fixed lattice. r²SCAN found the structures, with the middle of a smooth cutoff at 330 eV in the searches and then at 540 eV. HSE06, DD-PBE0 and HISS are single points at those structures, at 510 eV. DD-PBE0 has 1/ε∞ = 0.292 of exact exchange, by the film's calculated ε∞, and HISS is a double range-separated hybrid. An even number of electrons was relaxed without spin, and then tested for a lower magnetic state in r²SCAN, but in the hybrids only at saddles with a narrow gap. \"HSE06, relaxed\" is no single point, but has each structure converged again in HSE06. At each charge DFT relaxed starting structures about the site, and for a full shell that stayed there a learned potential proposed more. The lowest form at the site was taken, which needn't be the lowest in the cell. Where hops were searched, it then settled, step by step, into any lower minimum that it reaches with its electrons kept, either over less than 0.2 eV or, if that minimum is no hop away, by a way no higher than its lowest hop. Values are for the settled form unless they say otherwise. H was searched throughout one sphere, of radius 3.5 Å about an O, so its forms lie at different places. At +1 it's a hydroxyl. At −1 it was searched as H⁻ on metal, and separately as a hydroxyl beside two electrons that metals trap within 4.2 Å of the H, and a level takes the lower of those in each method unless it says otherwise. That second search mostly began by drawing two metals together as the O between them made way. It had no learned potential, hops or settling, so how fast its form arises is unknown, and charge 0 wasn't started from it. A hop moves an O or H by over 1.5 Å to another site, or changes what an H is bonded to. It keeps any trapped electrons at every minimum and saddle on its way, and in r²SCAN has a barrier back of at least 0.15 eV. Its barrier is r²SCAN's highest saddle over the start, with no zero-point energy or correction for images. Where it has several, those within 0.1 eV of that one were tested too, and some lower ones, as where its prefactor is large. Its rate adds the waiting time over any of them that lengthens the wait by a quarter or more in some method. An untested one may still be the slowest. A rate is along that one way, and counts no time in any minimum but the start. A hop's end may fall further. A single hop may be undone, so these aren't the activation energies of diffusion. Climbing-image nudged elastic bands (NEBs) ran towards the likeliest neighbouring minima. A saddle was sought at each hump, and any that converged was relaxed down both sides, until saddles, or NEBs with no hump, joined the two ends, or a few rounds had run. The lowest hops found are given, with each sort of end in turn. Rates are from harmonic transition-state theory with quantum modes and no thermal expansion, times Skodje and Truhlar's tunnelling factor for a parabolic barrier. A prefactor is one saddle's rate divided by exp(−barrier/kT), so it includes the zero-point energy, which the barrier leaves out. Every method's rate has r²SCAN's prefactor, in which any other mode within 15 cm⁻¹ of zero counts as 15. The modes are the whole cell's, at the lower cutoff. Structures and charges are r²SCAN's. In, Ga and Zn count as bonded to O within 2.65, 2.35 and 2.5 Å, and to H within 2.45, 2.2 and 2.25. A bond to O is broken or made if it passes that by 0.15 Å on both sides. Coordinates are in Å from the O, the vacant site, the H or the middle of two H.", "film's_making": "The film is modelled by 8 cubic, periodic and stoichiometric cells of 168 atoms, with no surface and no hydrogen of their own. A learned potential cooled each from a melt, at 10 K/ps from 1,900 to 700 K, in a swollen box that it then released, which left it less dense, with wider voids. r²SCAN relaxed the cells to zero pressure, though a cube keeps a shear stress of about 1 GPa, and aged them: it put a vacancy (neutral, and +2) or a proton at each O, or a hydride beside each metal atom, relaxed, undid that and relaxed again, and kept any form that was over 0.04 eV lower with no O–O or metal–metal bond. A wider search can still find lower ones. A sputtered or ALD film isn't made so, and its structure may differ.", "known_errors": "At 34 sites r²SCAN's search was repeated with twice the effort and another seed. Of their 50 lowest barriers, 37 stayed within 0.05 eV. The rest moved by a median of 24%, and three several-fold, mostly as the defect began in another form. At the full cutoff and with opposite finite differences, 12 hops' r²SCAN prefactors moved by 0.08 of a decade (root mean square; 20%), but the harmonic approximation itself wasn't tested. Converged again in cells eight times as large, in r²SCAN at the lower cutoff, 61 barriers moved by 0.10 eV (root mean square; 12% of their mean), and most where the defect rearranges the film widely. Nine more had saddles whose filled level lay over r²SCAN's conduction edge or within 0.3 eV of it, and at least four of those ionised. Even with their electrons kept at the defect, the nine fell by 25% on average (17% in HSE06 at those structures), and two by over 75%. At the same structures, 31 r²SCAN barriers differed in VASP by 0.05 eV (root mean square; 6%). Against the RPA at the same structures, 36 barriers of defects with H were on average 12% lower in r²SCAN, and 7 to 8% in HSE06 and DD-PBE0, while HISS's scattered by 12%. For 24 of bare vacancies, the root mean square difference was 5% in HSE06 and DD-PBE0, 10% in r²SCAN and 14% in HISS. ", "lab_check": "We found no measurement of single hops in a film, or of H⁻'s, so only H⁺'s long-range diffusion was tested. For H⁺ in crystalline In₂O₃, HSE06's diffusivity at 450 °C was 6 times the measured one, within our bar of 30 times, but its activation energy was 44% (0.21 eV) too high, which misses our bar of 25%. In amorphous InGaZnO₄, HSE06's diffusivity (a geometric mean of eight cells) was off from four measured ones by a factor of 12 (from the logarithms' root mean square), within the bar of 30, being about 12 times too low at 100 °C and 19 times too high at 400. Its activation energy was 54% (0.44 eV) over the slope through those four, which misses the bar of 25%, and the other methods' were 46 to 68% over. The search was widened after the first comparison, in which HSE06 had a factor of 14 and 61%. The four are from one study, by way of a later paper's figure, of films rich in H whose ratio we took to be 1:1:1, and don't lie on one line: deuterium's slope up to 200 °C is 0.89 eV, and H's from 300 °C is 1.29. In crystalline ZnO, where we set no bar as measured slopes disagree, HSE06's diffusivity at 300 °C was about 85 times two measured ones, which traps may lower. Models of films' anneals and transistors' drift that were built on like calculations have missed their tests against measurements.", "cell": {"atoms": "In24 Ga24 Zn24 O96", "side_Å": 13.14, "film's_density_g/cm³": 5.53}, "site": "cell 7, site 147, an O that was chosen at random, apart from its cell's others", "charges": [{"charge": "+1", "start": {"hydrogen_is": "a hydroxyl", "hydrogen": [{"nearest_O_Å": 0.968, "next_O_Å": 2.69, "between_those_O_Å": 3.56, "nearest_O's_metals": "Zn at 1.97 Å (4 O), Ga at 2.21 Å (5 O), In at 2.25 Å (6 O)", "Bader_charge_e": 0.58}]}, "search": "14 relaxations at neighbouring places, 43 NEBs and 42 saddles", "hops": [{"hop": "the proton moves to another O", "saddles_on_the_way": 2, "H_moves_Å": [2.15], "film's_change": {"furthest_move": "O by 0.81 Å", "move_over_0.5_Å": "2 O", "bonds_broken": "1 Zn–O", "bonds_made": "1 Zn–O"}, "saddle": {"its_unstable_mode_moves_most": "H", "hydrogen": [{"nearest_O_Å": 1.146, "next_O_Å": 1.3, "between_those_O_Å": 2.36, "nearest_O's_metals": "Ga at 1.91 Å (5 O), Ga at 2.00 Å (5 O), Zn at 2.04 Å (5 O)", "Bader_charge_e": 0.63}], "atoms_within_3.5_Å_of_the_moving_H_xyz": "H 0.00 0.00 0.00; O 0.95 0.62 -0.14; O -1.05 -0.56 -0.53; Ga 0.57 0.17 -1.95; Zn 0.63 2.22 1.09; O 1.22 -2.16 -0.77; In -0.84 -2.52 -1.21; Zn -2.81 0.01 -0.99; O -0.72 2.89 -0.19; Ga 2.86 1.04 -0.55; O 2.49 -0.21 -2.09; O 0.43 1.40 2.92; Zn 0.20 -0.49 3.23; O -0.18 -1.02 -3.12; Ga 1.18 -2.93 0.94; O 1.08 -2.05 2.47; O 0.60 1.88 -2.76", "imaginary_wavenumber_cm⁻¹": 864}, "end": {"hydrogen_is": "a hydroxyl", "hydrogen": [{"nearest_O_Å": 0.968, "next_O_Å": 2.24, "between_those_O_Å": 2.81, "nearest_O's_metals": "Ga at 1.97 Å (5 O), Ga at 1.98 Å (5 O), Zn at 2.04 Å (5 O)", "Bader_charge_e": 0.6}]}, "end_over_the_start_eV": {"r²SCAN": 0.29, "HSE06": 0.31, "DD-PBE0": 0.35, "HISS": 0.42, "HSE06, relaxed": 0.32}, "barrier_eV": {"r²SCAN": 0.76, "HSE06": 0.79, "DD-PBE0": 0.84, "HISS": 0.96, "HSE06, relaxed": 0.78}, "barrier's_range_across_methods": {"eV": 0.2, "percent_of_their_mean": 24}, "zero-point_change_eV": -0.16, "rates": {"100 °C": {"prefactor_THz": 920.0, "log10_of_the_rate_per_second": {"r²SCAN": 4.7, "HSE06": 4.3, "DD-PBE0": 3.6, "HISS": 2.0, "HSE06, relaxed": 4.4}, "range_in_decades": 2.7, "H's_rate_over_D's": 4.6}, "250 °C": {"prefactor_THz": 220.0, "log10_of_the_rate_per_second": {"r²SCAN": 7.1, "HSE06": 6.8, "DD-PBE0": 6.3, "HISS": 5.1, "HSE06, relaxed": 6.8}, "range_in_decades": 1.9, "H's_rate_over_D's": 3.0}, "400 °C": {"prefactor_THz": 110.0, "log10_of_the_rate_per_second": {"r²SCAN": 8.4, "HSE06": 8.1, "DD-PBE0": 7.8, "HISS": 6.9, "HSE06, relaxed": 8.2}, "range_in_decades": 1.5, "H's_rate_over_D's": 2.4}}}, {"hop": "the proton moves to another O", "saddles_on_the_way": 2, "H_moves_Å": [4.03], "film's_change": {"furthest_move": "O by 0.46 Å", "bonds_broken": "1 In–O"}, "saddle": {"its_unstable_mode_moves_most": "H", "hydrogen": [{"nearest_O_Å": 1.185, "next_O_Å": 1.24, "between_those_O_Å": 2.33, "nearest_O's_metals": "Zn at 1.93 Å (4 O), In at 2.10 Å (5 O), Ga at 2.13 Å (5 O)", "Bader_charge_e": 0.6}], "atoms_within_3.5_Å_of_the_moving_H_xyz": "H 0.00 0.00 0.00; O -0.23 0.16 1.15; O 0.76 0.19 -0.96; Ga 1.52 1.20 0.52; In 0.09 -1.90 1.41; Zn -2.02 0.88 1.18; In -0.70 1.27 -2.16; O -1.38 2.32 -0.24; O 2.10 -1.27 1.68; O -1.04 -2.84 -0.05; Zn 2.15 -0.86 -1.95; O -2.09 -0.26 -2.40; O 1.45 2.88 -0.36; O -3.22 -0.50 0.53; O 3.37 0.66 0.17", "imaginary_wavenumber_cm⁻¹": 829}, "end": {"hydrogen_is": "a hydroxyl", "hydrogen": [{"nearest_O_Å": 0.974, "next_O_Å": 2.35, "between_those_O_Å": 3.26, "nearest_O's_metals": "Zn at 2.04 Å (4 O), Ga at 2.09 Å (5 O), In at 2.32 Å (6 O)", "Bader_charge_e": 0.59}]}, "end_over_the_start_eV": {"r²SCAN": 0.39, "HSE06": 0.35, "DD-PBE0": 0.33, "HISS": 0.29, "HSE06, relaxed": 0.36}, "barrier_eV": {"r²SCAN": 1.06, "HSE06": 0.96, "DD-PBE0": 0.95, "HISS": 0.93, "HSE06, relaxed": 0.96}, "barrier's_range_across_methods": {"eV": 0.13, "percent_of_their_mean": 14}, "zero-point_change_eV": -0.05, "rates": {"100 °C": {"prefactor_THz": 11.0, "log10_of_the_rate_per_second": {"r²SCAN": -1.2, "HSE06": 0.1, "DD-PBE0": 0.2, "HISS": 0.5, "HSE06, relaxed": 0.1}, "range_in_decades": 1.8, "H's_rate_over_D's": 3.8}, "250 °C": {"prefactor_THz": 4.8, "log10_of_the_rate_per_second": {"r²SCAN": 2.5, "HSE06": 3.4, "DD-PBE0": 3.5, "HISS": 3.8, "HSE06, relaxed": 3.5}, "range_in_decades": 1.3, "H's_rate_over_D's": 2.7}, "400 °C": {"prefactor_THz": 3.0, "log10_of_the_rate_per_second": {"r²SCAN": 4.5, "HSE06": 5.3, "DD-PBE0": 5.4, "HISS": 5.5, "HSE06, relaxed": 5.3}, "range_in_decades": 1.0, "H's_rate_over_D's": 2.3}}}, {"hop": "the proton moves to another O", "saddles_on_the_way": 1, "H_moves_Å": [2.13], "film's_change": {"furthest_move": "Zn by 1.20 Å", "move_over_0.5_Å": "2 Zn and 5 O", "bonds_broken": "1 Ga–O and 3 Zn–O", "bonds_made": "1 In–O and 2 Zn–O"}, "saddle": {"its_unstable_mode_moves_most": "H", "hydrogen": [{"nearest_O_Å": 1.132, "next_O_Å": 1.45, "between_those_O_Å": 2.56, "nearest_O's_metals": "Zn at 1.93 Å (4 O), Ga at 1.95 Å (4 O), Zn at 2.22 Å (4 O)", "Bader_charge_e": 0.62}], "atoms_within_3.5_Å_of_the_moving_H_xyz": "H 0.00 0.00 0.00; O -0.18 -0.20 1.10; O 0.26 -0.12 -1.42; Zn -1.12 -1.80 0.56; Zn 1.95 -0.08 1.70; Zn -1.27 0.46 -2.39; Ga -1.29 0.52 2.52; O 1.99 1.76 1.29; O -1.04 -2.58 -1.19; In 0.66 -1.89 -2.56; Zn 2.01 2.56 -0.52; O -0.65 3.11 0.93; O 2.72 -1.68 1.02; O -2.76 1.36 1.66", "imaginary_wavenumber_cm⁻¹": 728}, "end": {"hydrogen_is": "a hydroxyl", "hydrogen": [{"nearest_O_Å": 0.993, "next_O_Å": 1.7, "between_those_O_Å": 2.65, "nearest_O's_metals": "Ga at 1.85 Å (4 O), Zn at 1.87 Å (4 O)", "Bader_charge_e": 0.65}]}, "end_over_the_start_eV": {"r²SCAN": 0.11, "HSE06": 0.11, "DD-PBE0": 0.14, "HISS": 0.15, "HSE06, relaxed": 0.12}, "barrier_eV": {"r²SCAN": 1.14, "HSE06": 1.16, "DD-PBE0": 1.21, "HISS": 1.29, "HSE06, relaxed": 1.16}, "barrier's_range_across_methods": {"eV": 0.15, "percent_of_their_mean": 13}, "zero-point_change_eV": -0.14, "rates": {"100 °C": {"prefactor_THz": 2400.0, "log10_of_the_rate_per_second": {"r²SCAN": 0.0, "HSE06": -0.3, "DD-PBE0": -0.9, "HISS": -2.0, "HSE06, relaxed": -0.3}, "range_in_decades": 2.1, "H's_rate_over_D's": 3.9}, "250 °C": {"prefactor_THz": 720.0, "log10_of_the_rate_per_second": {"r²SCAN": 3.9, "HSE06": 3.6, "DD-PBE0": 3.2, "HISS": 2.4, "HSE06, relaxed": 3.7}, "range_in_decades": 1.5, "H's_rate_over_D's": 2.7}, "400 °C": {"prefactor_THz": 380.0, "log10_of_the_rate_per_second": {"r²SCAN": 6.1, "HSE06": 5.9, "DD-PBE0": 5.5, "HISS": 4.9, "HSE06, relaxed": 5.9}, "range_in_decades": 1.1, "H's_rate_over_D's": 2.2}}}]}, {"charge": "−1", "start": {"hydrogen_is": "H on metal", "hydrogen": [{"nearest_O_Å": 2.339, "its_metals": "Zn at 1.61 Å (3 O), Zn at 1.71 Å (4 O)", "Bader_charge_e": -0.41}]}, "search": "22 relaxations at neighbouring places, 15 NEBs and 19 saddles", "ionising": "It can give electrons to the conduction band, as it becomes a hydroxyl. In r²SCAN the lowest such way found has its top 1.16 eV over the start. That is only an upper bound, and has no rate, since the band lies well over its true edge at this k-point.", "hops": [{"hop": "H moves among the metals", "saddles_on_the_way": 1, "H_moves_Å": [2.84], "film's_change": {"furthest_move": "Zn by 0.71 Å", "move_over_0.5_Å": "1 Zn and 1 O", "bonds_made": "1 Zn–O"}, "saddle": {"its_unstable_mode_moves_most": "H", "hydrogen": [{"nearest_O_Å": 2.341, "its_metals": "Zn at 1.74 Å (4 O), In at 2.23 Å (5 O)", "Bader_charge_e": -0.43}], "atoms_within_3.5_Å_of_the_moving_H_xyz": "H 0.00 0.00 0.00; Zn -0.38 -0.61 -1.59; In -0.28 2.19 -0.37; O -1.76 0.95 -1.22; O 1.48 -1.20 -1.60; Zn -0.22 -2.47 1.09; O 0.65 -1.35 2.30; O 0.22 2.30 1.68; O 1.67 2.29 -1.09; O -1.92 0.39 2.43; Zn 2.87 1.45 0.19; O 0.10 0.75 -3.30; Ga -0.49 -0.47 3.41", "imaginary_wavenumber_cm⁻¹": 252}, "end": {"hydrogen_is": "H on metal", "hydrogen": [{"nearest_O_Å": 2.539, "its_metals": "Zn at 1.72 Å (4 O), In at 1.95 Å (5 O)", "Bader_charge_e": -0.43}]}, "end_over_the_start_eV": {"r²SCAN": 0.6, "HSE06": 0.62, "DD-PBE0": 0.65, "HISS": 0.76, "HSE06, relaxed": 0.62}, "barrier_eV": {"r²SCAN": 1.02, "HSE06": 1.06, "DD-PBE0": 1.09, "HISS": 1.19, "HSE06, relaxed": 1.06}, "barrier's_range_across_methods": {"eV": 0.17, "percent_of_their_mean": 16}, "zero-point_change_eV": -0.07, "rates": {"100 °C": {"prefactor_THz": 48.0, "log10_of_the_rate_per_second": {"HSE06": -0.6, "DD-PBE0": -1.0, "HISS": -2.4, "HSE06, relaxed": -0.6}, "range_in_decades": 1.8, "H's_rate_over_D's": 1.8}, "250 °C": {"prefactor_THz": 30.0, "log10_of_the_rate_per_second": {"HSE06": 3.3, "DD-PBE0": 3.0, "HISS": 2.0, "HSE06, relaxed": 3.3}, "range_in_decades": 1.3, "H's_rate_over_D's": 1.6}, "400 °C": {"prefactor_THz": 24.0, "log10_of_the_rate_per_second": {"HSE06": 5.4, "DD-PBE0": 5.2, "HISS": 4.5, "HSE06, relaxed": 5.4}, "range_in_decades": 1.0, "H's_rate_over_D's": 1.4}}, "notes": ["At the saddle, in r²SCAN, the highest filled level lies over the conduction edge or within 0.3 eV of it, so in a larger cell the band may take its electrons."]}, {"hop": "H moves among the metals", "saddles_on_the_way": 1, "H_moves_Å": [2.29], "film's_change": {"furthest_move": "O by 1.52 Å", "move_over_0.5_Å": "3 O, 1 Ga and 1 Zn", "bonds_broken": "1 In–O, 1 Ga–O and 1 Zn–O", "bonds_made": "2 Ga–O and 1 Zn–O"}, "saddle": {"its_unstable_mode_moves_most": "H", "hydrogen": [{"nearest_O_Å": 2.431, "its_metals": "In at 1.81 Å (5 O), Zn at 2.23 Å (4 O)", "Bader_charge_e": -0.38}], "atoms_within_3.5_Å_of_the_moving_H_xyz": "H 0.00 0.00 0.00; In -1.59 -0.07 0.86; Zn 1.35 -1.78 0.02; O -0.52 -2.34 0.41; O -0.20 1.47 1.96; O -2.22 -0.44 -1.25; O 2.31 -0.58 1.11; Ga 1.26 0.30 2.33; O 0.26 1.54 -2.23; Zn -1.69 1.25 -2.00; Zn -1.74 -2.43 -1.06; Zn 1.36 0.07 -3.00; O 1.95 2.70 0.53", "imaginary_wavenumber_cm⁻¹": 73}, "end": {"hydrogen_is": "H on metal", "hydrogen": [{"nearest_O_Å": 2.342, "its_metals": "In at 1.74 Å (4 O)", "Bader_charge_e": -0.38}]}, "end_over_the_start_eV": {"r²SCAN": 0.84, "HSE06": 0.81, "DD-PBE0": 0.83, "HISS": 0.94, "HSE06, relaxed": 0.8}, "barrier_eV": {"r²SCAN": 1.06, "HSE06": 1.03, "DD-PBE0": 1.05, "HISS": 1.19, "HSE06, relaxed": 1.0}, "barrier's_range_across_methods": {"eV": 0.19, "percent_of_their_mean": 18}, "zero-point_change_eV": -0.05, "rates": {"100 °C": {"prefactor_THz": 48.0, "log10_of_the_rate_per_second": {"r²SCAN": -0.6, "HSE06": -0.2, "DD-PBE0": -0.6, "HISS": -2.4, "HSE06, relaxed": 0.2}, "range_in_decades": 2.6, "H's_rate_over_D's": 1.3}, "250 °C": {"prefactor_THz": 34.0, "log10_of_the_rate_per_second": {"r²SCAN": 3.4, "HSE06": 3.7, "DD-PBE0": 3.4, "HISS": 2.1, "HSE06, relaxed": 3.9}, "range_in_decades": 1.8, "H's_rate_over_D's": 1.2}, "400 °C": {"prefactor_THz": 29.0, "log10_of_the_rate_per_second": {"r²SCAN": 5.6, "HSE06": 5.8, "DD-PBE0": 5.6, "HISS": 4.6, "HSE06, relaxed": 6.0}, "range_in_decades": 1.4, "H's_rate_over_D's": 1.1}}}]}], "note_on_the_runs": "A run of rough relaxations has up to four, with the time of all and the steps of the longest.", "run_times": ["rough r²SCAN relaxations of a search, in our DFT code, 10 runs (169 atoms): 160 to 516 s each on 8 vCPUs (AMD EPYC).", "rough r²SCAN bands, with their saddles and descents, in our DFT code, 58 runs (169 atoms): 127 to 2,217 s each on 8 vCPUs (AMD EPYC, Intel Xeon).", "r²SCAN saddle search and single point, in our DFT code, 6 runs (169 atoms): 280 to 525 s each on 8 vCPUs (AMD EPYC).", "single points in HSE06, DD-PBE0, HISS, with the search for lower states, in our DFT code, 10 runs (169 atoms): 38 to 108 s each on one H200.", "HSE06 saddle search and single point, in our DFT code, 4 runs (169 atoms): 33 to 56 s each on one H200.", "r²SCAN relaxation and single point, in our DFT code, 5 runs (169 atoms): 232 to 283 s each on 8 vCPUs (AMD EPYC).", "HSE06 relaxation and single point, in our DFT code, 5 runs (169 atoms): 22 to 40 s each on one H200.", "the whole cell's rough r²SCAN force constants, by finite differences, in our DFT code, 7 runs (169 atoms): 170 to 254 s each on one H200.", "HSE06 saddle search and single point, in our DFT code (169 atoms): 32 s on one H100."]}